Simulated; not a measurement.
{"formula": "Ag3PO4", "space_group": "P-43n", "property": "surface energy and band edges", "of": {"face": "(1 1 1)", "terminations": ["Ag (out of 3 Ag), with 3 O at 0.35 Å and P at 0.87 Å beneath it as cut", "O, with 2 Ag (out of 3 Ag) at 0.68 Å and P at 1.55 Å beneath it as cut"]}, "method": {"name": "r²SCAN on a slab", "program": "dft"}, "notes": ["The cut isn't flat, but goes round some atoms.", "The cut breaks 19.1 Ag–O (2.38 Å) and 4.8 Ag–Ag (3.01 Å) bonds per nm², for the two new faces together.", "The slab's two sides differ, so its energy and stress are their means, and any pair of numbers is in the order of the terminations.", "The slab is bare and stoichiometric. A learned potential (PET-OMat) chose its cut.", "The remaining notes are on the crystal's structure and ground state.", "A real form can lie above another if it is made at high pressure or temperature. DFT can also misrank two forms, as r²SCAN puts rutile above anatase, and hcp Co above bcc.", "r²SCAN puts Cu's and Ag's filled d levels too high, so such a compound's gap is typically 0.8 to 1.5 eV too narrow, and can close."], "caution": "Some of these results are doubtful; see the notes after them.", "values": {"mean_surface_energy_J_per_m2": null, "ionisation_energy_eV": null, "electron_affinity_eV": null}, "structure": {"cell": {"a": 6.019}, "sites": [["Ag", "6c", 0.25, 0.5, 0], ["P", "2a", 0, 0, 0], ["O", "8e", 0.1488, 0.1488, 0.1488]], "relaxed_in": "r²SCAN", "starting_structure": "a measured one from the Crystallography Open Database", "slab": {"atoms": 80, "thickness_A": 17.4, "surface_cell": {"a": 8.51, "b": 8.51, "gamma": 60.0}}}, "ground_state": {"method": "r²SCAN", "program": "dft", "energy_above_hull_meV_per_atom": 12, "magnetic_order": "none"}, "notes_on_the_results": {"notes": ["As cut, the slab has an electric field inside, from a polar cut or from charge that passes between its sides, and it wasn't relaxed. Another termination of this face needn't have one. Such a field tilts a slab's levels, and makes its energy depend on its thickness. So its figures are unreliable, and none is given as a value.", "The remaining notes are on the crystal's structure and ground state.", "The crystal lies 12 meV per atom above another structure of this formula, one built by analogy with a form of Ag₃VO₄, in space group C2/c."], "on_the_method": {"known_error": "None applies, since it gives no value."}}, "run_times": {"this_property": ["The learned potential PET-OMat, first guess at the structure, which DFT may not use (16 atoms): 10 s on 4 vCPUs (Intel Xeon).", "The learned potential PET-OMat, screening and relaxations of candidate slabs, 4 runs (at most 128 atoms): from 2.1 min (1 face) to 7.9 min (8 faces) on 16 vCPUs, summing to 20 min.", "r²SCAN relaxation in a fixed cell, 6 runs (cell with vacuum): from 5.0 min (64 atoms, 9 k-points, 6 steps) to 41 min (128 atoms, 9 k-points, 7 steps) on 16 vCPUs (AMD EPYC), summing to 1.9 h.", "r²SCAN single point, 11 runs: from 55 s (80 atoms, 4 k-points, cell with vacuum) to 15 min (80 atoms, 49 k-points, cell with vacuum) on 16 vCPUs (AMD EPYC), summing to 60 min.", "r²SCAN single point, 6 runs: from 21 s (16 atoms, 160 k-points) to 2.1 min (16 atoms, 931 k-points) on 4 vCPUs (AMD EPYC), summing to 5.6 min.", "r²SCAN single point (128 atoms, 42 k-points, cell with vacuum): 11 min on 32 vCPUs (AMD EPYC).", "r²SCAN single point with band energies, 3 runs (cell with vacuum): from 8.1 min (96 atoms, 16 k-points, bands at 11 k-points) to 22 min (128 atoms, 12 k-points, bands at 14 k-points) on 16 vCPUs (AMD EPYC), summing to 46 min.", "r²SCAN single point with band energies (16 atoms, 5×5×5 k-mesh, bands at 1 k-point): 6 s on 4 vCPUs (AMD EPYC).", "HSE06 single point with band energies (16 atoms, 5×5×5 k-mesh, bands at 1 k-point): 72 s on 16 vCPUs (AMD EPYC).", "HSE06 single point (64 atoms, 4 k-points, cell with vacuum): 23 min on 16 vCPUs (AMD EPYC).", "HSE06 single point (80 atoms, 4 k-points, cell with vacuum): 25 min on 32 vCPUs (AMD EPYC).", "Together these used 91 vCPU-hours.", "These runs were for 4 cuts of its faces together."]}}